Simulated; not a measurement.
{"formula": "CsMgCl3·6H2O", "space_group": "C2/c", "property": "surface energy and band edges", "of": {"face": "(1 1 0)", "terminations": ["CsCl, with 2 Cl at 0.12 Å beneath it as cut", "4 H, with 2 O at 0.45 Å beneath it as cut"]}, "method": {"name": "r²SCAN on a slab", "program": "dft"}, "notes": ["The cut breaks 2.2 Cs–Cl (3.37 to 3.41 Å) bonds per nm², besides 6.6 H–Cl (2.19 to 2.27 Å) contacts and 2.2 H···Cl (2.28 Å) hydrogen bonds, for the two new faces together.", "The slab's two sides differ, so its energy and stress are their means, and any pair of numbers is in the order of the terminations.", "The slab is bare and stoichiometric. A learned potential (PET-OMat) chose its cut.", "The remaining notes are on the crystal's structure and ground state.", "The gap in r²SCAN is typically 20 to 30% too narrow, by our tests."], "caution": "Some of these results are doubtful; see the notes after them.", "values": {"mean_surface_energy_J_per_m2": null, "ionisation_energy_eV": null, "electron_affinity_eV": null}, "structure": {"cell": {"a": 9.462, "b": 9.666, "c": 13.523, "beta": 90.35}, "sites": [["Cs", "4e", 0, 0.4818, 0.25], ["Mg", "4a", 0, 0, 0], ["O", "8f", 0.0842, 0.1887, 0.9623], ["O", "8f", 0.0971, 0.0107, 0.137], ["O", "8f", 0.1805, 0.093, 0.4441], ["H", "8f", 0.0519, 0.2814, 0.9793], ["H", "8f", 0.1244, 0.0708, 0.6748], ["H", "8f", 0.1404, 0.1997, 0.9027], ["H", "8f", 0.146, 0.0891, 0.1669], ["H", "8f", 0.1962, 0.1426, 0.3825], ["H", "8f", 0.2262, 0.4295, 0.5298], ["Cl", "4b", 0, 0.5, 0], ["Cl", "8f", 0.2331, 0.2487, 0.7547]], "relaxed_in": "r²SCAN", "starting_structure": "a measured one from the Crystallography Open Database", "slab": {"atoms": 138, "thickness_A": 20.3, "surface_cell": {"a": 6.76, "b": 13.52, "gamma": 90.2}}}, "ground_state": {"method": "r²SCAN", "program": "dft", "energy_above_hull_meV_per_atom": 0, "magnetic_order": "none"}, "notes_on_the_results": {"notes": ["As cut, the slab has an electric field inside, from a polar cut or from charge that passes between its sides, and it wasn't relaxed. Another termination of this face needn't have one. Such a field tilts a slab's levels, and makes its energy depend on its thickness. So its figures are unreliable, and none is given as a value.", "The remaining notes are on the crystal's structure and ground state.", "The crystal's relaxation began in space group P1 with 46 atoms in the primitive cell, and ended within 0.03 Å of the higher symmetry of space group C2/c."], "on_the_method": {"known_error": "None applies, since it gives no value."}}, "run_times": {"this_property": ["The learned potential PET-OMat, first guess at the structure, which DFT may not use (46 atoms): 21 s on 4 vCPUs (AMD EPYC).", "The learned potential PET-OMat, screening and relaxations of candidate slabs, 5 runs: from 3.5 min (at most 128 atoms, 1 face) to 19 min (at most 200 atoms, 9 faces) on 16 vCPUs, summing to 50 min.", "r²SCAN single point, 27 runs: from 13 s (92 atoms, 2 k-points, cell with vacuum) to 5.5 min (138 atoms, 32 k-points, cell with vacuum) on 16 vCPUs (AMD EPYC), summing to 39 min.", "r²SCAN relaxation in a fixed cell, 8 runs (cell with vacuum): from 53 s (92 atoms, 6 k-points, 7 steps) to 6.4 min (230 atoms, 4 k-points, 8 steps) on 16 vCPUs, summing to 17 min.", "r²SCAN single point with band energies, 5 runs: from 10 s (46 atoms, 12 k-points, bands at 1 k-point) to 4.8 min (230 atoms, 6 k-points, bands at 14 k-points, cell with vacuum) on 16 vCPUs (AMD EPYC), summing to 14 min.", "r²SCAN single point with band energies (46 atoms, 8 k-points, bands at 1 k-point): 20 s on 4 vCPUs (AMD EPYC).", "HSE06 single point with band energies (46 atoms, 8 k-points, bands at 3 k-points): 37 s on 16 vCPUs (AMD EPYC).", "HSE06 single point, 3 runs (92 atoms, cell with vacuum): from 62 s (4 k-points) to 75 s (2 k-points) on 16 vCPUs (AMD EPYC), summing to 3.3 min.", "Together these used 33 vCPU-hours.", "These runs were for 7 cuts of its faces together."]}}